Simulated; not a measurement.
{"formula": "Pd2MnAl", "space_group": "Fm-3m", "property": "orbital make-up of the electronic states", "method": {"name": "r²SCAN, with Löwdin's projections of the states", "program": "our DFT code", "known_error": "In our tests on 61 crystals, our DFT code and VASP agreed within 0.05 eV on a centre and 1 point on a share nine times in ten, but another choice of orbitals often changes a share by 10 to 60% of itself, and typically moves a centre by 0.1 eV, or by 0.3 for an early metal's d and 0.7 for a metal's p."}, "notes": ["Our DFT code projects the states on free atoms' orbitals, made orthogonal by Löwdin's method, and our own script averages over energy, so counts and shares are approximate.", "A shell's centre is the mean energy of the middle 80% of its filled states, over all its element's atoms, and its marks are the means around their 10% and 90% points. Its count includes its share of the bonds, so a formally empty shell has one too.", "Energies are from the Fermi level, and states are counted down to −12 eV, or −17 for Al 3p. A shell may have gaps between its marks, so its centre is a mean and needn't be a level. Weight in a distant band can pull a mark far out, and the centre too.", "Densities of states are of both spins, and are converged to about 5%, except beside narrow peaks and in dips. Those at the Fermi level are averaged over about 0.1 eV, so beside a steep edge they take in its tail.", "The rest of the states lies in shells that aren't named, such as most elements' outer s, or in no orbital, as between the atoms. Most metals' empty p shells aren't projected on, so their neighbours' counts and shares take in part of that weight.", "The remaining notes are on the crystal's structure and ground state.", "r²SCAN can give a metal moments that are too large, or that the real one lacks, and can choose the wrong order."], "caution": "The crystal's structure or ground state is in some doubt; see the notes after the results.", "structure": {"cell": {"a": 6.151}, "sites": [["Pd", "8c", 0.25, 0.25, 0.25], ["Mn", "4a", 0, 0, 0], ["Al", "4b", 0.5, 0.5, 0.5]], "relaxed_in": "r²SCAN", "starting_structure": "a calculated one from the Materials Project"}, "values": {"filled_shells": {"Pd 4d": {"electrons_per_atom": 9.4, "centre_eV": -3.75, "lower_mark_eV": -5.4, "upper_mark_eV": -2.0}, "Mn 3d": {"electrons_per_atom": 5.5, "centre_eV": -3.29, "lower_mark_eV": -5.2, "upper_mark_eV": -1.6}, "Al 3p": {"electrons_per_atom": 2.4, "centre_eV": -3.65, "lower_mark_eV": -6.3, "upper_mark_eV": -0.4}}, "states_at_the_fermi_level_per_eV_per_atom": 0.41, "mean_states_per_eV_per_atom_in_ranges_from_the_fermi_level": {"−1.5 to 0 eV": 0.34, "−0.3 to 0 eV": 0.44, "0 to 0.3 eV": 0.4, "0 to 1.5 eV": 0.4}, "shares_at_the_fermi_level_percent": {"Al 3p": 30, "Pd 4d": 30, "Mn 3d": 19, "the rest": 21}, "states_at_the_fermi_level_per_eV_per_atom_of_its_element": {"Pd 4d": 0.24, "Mn 3d": 0.31, "Al 3p": 0.5}}, "ground_state": {"method": "r²SCAN", "program": "our DFT code", "energy_above_hull_meV_per_atom": 17, "magnetic_order": "ferromagnetic", "kind_of_order_is_decided_in_this_method": false}, "notes_on_the_results": {"notes": ["Within 1.5 eV of the Fermi level the density of states, per eV and atom and averaged over about 0.1 eV, is highest (0.61) at −0.50 eV. Within 1.5 eV of the Fermi level it is lowest (0.18) at −0.95 eV.", "The remaining notes are on the crystal's structure and ground state.", "The magnetic order is undecided, since the lowest states are too close to rank with confidence."]}, "run_times": {"this_property": ["Our DFT code, r²SCAN single point with density of states (4 atoms, 10×10×10 k-mesh, 19×19×19 k-mesh for the density of states, spin-polarised): 23 s on 4 vCPUs (Intel Xeon)."]}}